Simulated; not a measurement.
{"film": "amorphous InGaZnO₄ of low density (4.75 g/cm³)", "defect": "one added H", "method": "Plane-wave PAW DFT in VASP 6.6.1, with the potentials In_d, Ga_d_GW, Zn, O and H, at 450 eV, in a periodic amorphous cell of about 72 metal atoms, made self-consistent at the one k-point (¼, ¼, ¼). Each run begins with a rough one in PBEsol, which in a charged cell gives a BRMIX warning, as it starts from neutral atoms. Every run is a single point at a structure that r²SCAN relaxed in our DFT code, in a cell that a learned potential had quenched. A defect's structure is a minimum from a search about one site. It needn't be the lowest there, nor its charge the stable one. The cell has one defect for about 100 O, and a uniform background cancels any charge. Its O are matched to the perfect film's by the least movement, which also names any vacant site, and a distance from the defect is from the nearest of that site and its H. r²SCAN and LAK are meta-GGAs, and HSE06 is a screened hybrid. A shift is a core electron's binding energy, as XPS sees it, less its element's mean in the perfect cell. An initial-state shift has no hole, and is that of the depth of r²SCAN's 1s level, for the metals too. A shift with the hole comes from the cost in total energy of taking an electron from one atom's O 1s, In 3d, Ga 2p or Zn 2p shell and out of the cell, while the valence electrons relax, without spin, and the atoms and the other core electrons are held. That cost less the 1s level's depth is set against its mean over eight O, or two atoms of that metal, drawn at random from the perfect cell, and the difference is added to the initial-state shift. A defect's cell is aligned with the perfect one on the levels of the half of the atoms that lie furthest from the defect. The atoms described are any hydroxyl's O, the nearest metal to any H on metal and, where electrons are trapped, the nearby metal or pair of metals whose spheres gain most s electrons in r²SCAN. Beside an H, those must also match the metals that hold the electrons in our DFT code. If that leaves no O or no metal, the most changed one is added, which is that within 4 Å whose 1s level the defect moves most, up or down. In, Ga and Zn count as bonded to O within 2.65, 2.35 and 2.5 Å, and to H within 2.45, 2.2 and 2.25, and H to O within 1.3.", "film's_making": "The film is modelled by 8 cubic, periodic and stoichiometric cells of 168 atoms, with no surface and no hydrogen of their own. A learned potential cooled each from a melt, at 10 K/ps from 1,900 to 700 K, in a swollen box that it then released, which left it less dense, with wider voids. r²SCAN relaxed the cells to zero pressure, though a cube keeps a shear stress of about 1 GPa, and aged them: it put a vacancy (neutral, and +2) or a proton at each O, or a hydride beside each metal atom, relaxed, undid that and relaxed again, and kept any form that was over 0.04 eV lower with no O–O or metal–metal bond. A wider search can still find lower ones. A sputtered or ALD film isn't made so, and its structure may differ.", "known_errors": "An initial-state shift can have the wrong sign beside a defect: in our first 450 or so defects, r²SCAN's hole added 0.4 to 1.0 eV at a hydroxyl, and took 0.3 to 1.0 eV from a metal with trapped electrons, 0.2 ± 0.1 from a hydride's metal and 0.1 ± 0.2 from an O beside a vacancy. Beside a charged defect that was alone, with no free carriers, the shifts would be roughly 0.2 eV higher for each positive charge and lower for each negative one, which can be 100% of them, and that isn't added. The few drawn atoms leave the zero of the shifts with a hole unsure by about 0.04 eV, or 8% of a shift of 0.5 eV. In five defects' cells, a cutoff of 600 eV or four k-points moved r²SCAN's shifts by at most 0.01 eV, or 2% of their mean size. Between gases, such shifts were within about 5% of those of PySCF with all electrons, though each metal had only two or three gases. No larger cell was tried, and no second code has repeated a film.", "lab_check": "Against hydroxyls' measured O 1s shifts in eight crystalline hydroxides and oxyhydroxides, r²SCAN's were 14% (0.16 eV) off on average, mostly too small, which passes our bar of 25%. LAK's and HSE06's were 12% off. In amorphous InGaZnO₄, ZnGa₂O₄ and ZnAl₂O₄, seven separations of O 1s from a metal's line, less the same in that metal's own oxide, were 92% (0.23 eV) off in r²SCAN, which misses that bar, though the sources themselves scatter by 0.1 to 0.3 eV. The shifts of metal–metal bonds in GaSe and InSe had the right sign and were 33% too small, but are too few for a test. No shift at a vacancy or a hydride was checked.", "series": "XPS shifts: added H atoms in amorphous InGaZnO₄ of low density (4.75 g/cm³)", "cell": {"name": "cell 3, site 133", "atoms_with_no_defect": "In24 Ga24 Zn24 O96", "side_Å": 13.65, "film's_density_g/cm³": 4.75}, "charge": "−1", "hydrogen_is": "a hydroxyl", "atoms_within_4_Å_of_the_defect_or_described_below,_by_their_numbers_in_this_cell,_xyz_in_Å": "H 168: 0.00 0.00 0.00; O 87: -0.90 -0.07 0.37; Zn 57: -1.65 -1.84 -0.19; O 133: 2.25 -0.76 0.77; O 154: 0.12 -2.73 0.02; In 12: -0.70 0.20 2.68; Ga 33: 1.30 -2.25 1.38; In 1: -1.78 2.21 0.78; O 107: 1.13 1.28 2.52; O 72: 0.43 -1.63 2.87; O 98: 0.06 3.35 0.78; Ga 40: 2.69 0.39 2.16; O 106: -2.19 -1.82 -2.11; Ga 37: 0.91 -3.09 -1.60; O 161: 0.56 -2.09 -3.11; O 77: -2.20 3.06 -1.14; O 101: -3.71 0.44 -1.32", "about_this_form": ["In r²SCAN this form's highest filled level lies over the conduction edge or within 0.3 eV of it, so in a larger cell the band may take its electrons.", "Its H is bonded as at charge +1, and metals nearby trap the two further electrons. Except in Ga-rich films with no In, such forms nearly always lie over their site's form at +1 in HSE06, even with the Fermi level at the conduction edge.", "The film doesn't go back once this defect is undone, so its changes include a lasting rearrangement."], "atoms": [{"line": "O 1s of atom 87", "is": "a hydroxyl's O", "neighbours_(and_how_many_O_each_metal_has)": "Zn at 2.00 Å (4 O), In at 2.33 Å (5 O), In at 2.48 Å (4 O); H at 0.971 Å", "from_the_defect_Å": 0.97, "in_the_perfect_film": "Zn at 1.97 Å (4 O), In at 2.03 Å (4 O), In at 2.15 Å (6 O)", "moved_from_there_Å": 0.77, "initial-state_shift_in_r²SCAN_eV": 0.45, "of_which_the_change_from_the_perfect_film_eV": 0.74, "shift_with_the_hole_eV": {"r²SCAN": 0.84, "LAK": 0.93, "HSE06": 0.75}}, {"line": "In 3d of atom 1", "is": "a metal with a share of the trapped electrons", "neighbours": "O at 2.14, 2.16, 2.45 and 2.48 Å; nearest metal In at 2.97 Å", "from_the_defect_Å": 2.95, "in_the_perfect_film": "O at 2.03, 2.04, 2.07 and 2.25 Å; nearest metal Ga at 3.25 Å", "moved_from_there_Å": 0.42, "s_electrons_gained_in_r²SCAN": 0.17, "initial-state_shift_in_r²SCAN_eV": 0.21, "of_which_the_change_from_the_perfect_film_eV": -0.2, "shift_with_the_hole_eV": {"r²SCAN": -0.67, "LAK": -0.63, "HSE06": -0.81}}, {"line": "In 3d of atom 12", "is": "a metal with a share of the trapped electrons", "neighbours": "O at 2.14, 2.16, 2.18, 2.33 and 2.41 Å; nearest metal In at 2.97 Å", "from_the_defect_Å": 2.78, "in_the_perfect_film": "O at 2.13, 2.14, 2.15, 2.19, 2.25 and 2.43 Å; nearest metal Ga at 3.09 Å", "moved_from_there_Å": 0.18, "s_electrons_gained_in_r²SCAN": 0.08, "initial-state_shift_in_r²SCAN_eV": 0.2, "of_which_the_change_from_the_perfect_film_eV": 0.33, "shift_with_the_hole_eV": {"r²SCAN": -0.49, "LAK": -0.46, "HSE06": -0.61}}], "other_atoms_within_4_Å": {"columns": "the atom (and its neighbours), its distance from the defect in Å, its initial-state shift in r²SCAN, and the change in that from the perfect film, in eV", "rows": ["Zn 57 (4 O) 2.47 -0.04 0.13", "O 133 (Ga2Zn) 2.50 -0.08 0.31", "O 154 (Ga2Zn) 2.74 0.31 0.10", "Ga 33 (4 O) 2.94 -0.03 0.23", "O 107 (InGa2) 3.05 -0.27 0.27", "O 72 (In2Ga) 3.33 -0.04 0.10", "O 98 (In2Ga) 3.44 -0.59 -0.51", "Ga 40 (4 O) 3.47 -0.15 0.21", "O 106 (Ga2Zn) 3.54 0.35 0.03", "Ga 37 (4 O) 3.59 0.09 0.09", "O 161 (Ga2Zn) 3.79 0.20 0.14", "O 77 (In2Ga) 3.94 -0.28 -0.23", "O 101 (Ga3) 3.96 0.73 -0.12"]}, "initial-state_shifts_in_r²SCAN_of_the_cell's_95_O_other_than_a_hydroxyl's": {"mean_change_from_the_perfect_film_of_the_9_within_4_Å_eV": 0.01, "greatest_eV": {"here": 0.73, "at_the_same_sites_in_the_perfect_film": 0.85}, "number_over_+0.8_eV": {"here": 0, "at_the_same_sites_in_the_perfect_film": 1}}, "rough_addition_to_the_shifts_beside_the_defect_if_it_were_alone,_with_no_background_or_free_carriers,_as_a_point_charge_in_the_film's_calculated_static_permittivity_eV": -0.31, "mean_seconds_for_one_hole_on_16_vCPUs,_with_the_last_two_starting_from_r²SCAN's_orbitals": {"the start in PBEsol": 241, "r²SCAN": 436, "LAK": 529, "HSE06": 2481}, "run_times": ["r²SCAN ground state, with core levels and field gradients, in VASP, 2 runs (168 to 169 atoms): 791 to 928 s each on 16 vCPUs (Intel Xeon).", "single points with a core hole in r²SCAN, then LAK, then HSE06, in VASP, 3 runs (169 atoms): 2,710 to 5,314 s each on 16 vCPUs (AMD EPYC, Intel Xeon).", "LAK ground state, with core levels and field gradients, in VASP (169 atoms): 1,453 s on 16 vCPUs (AMD EPYC).", "HSE06 ground state, with core levels and field gradients, in VASP (169 atoms): 3,118 s on 16 vCPUs (Intel Xeon)."]}